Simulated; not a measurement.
{"formula": "MnIrGe", "space_group": "P-62m", "property": "magnetocrystalline anisotropy and orbital moments", "method": {"name": "r²SCAN with spin–orbit coupling, in the projected form, by second variation, summed by tetrahedra, without the spins' canting", "program": "dft", "known_error": "On 20 ferromagnetic metals in our tests, given their measured structures and orders, it had the measured easy direction for 16 and the anisotropy constant within a factor of two for 10, but another order can reverse its sign. r²SCAN has no unique form for spins that can tilt. On 60 random magnets with small cells, in the DFT code but with smearing, older PAW data and coarser k-meshes, the spin–orbit part in its multicollinear form, which we trust less, differed from the projected form's by a median of 21%, and had the other sign for 6."}, "notes": ["With so heavy an element, second variation can be a third off a self-consistent result.", "The anisotropy is for 0 K, and includes the dipolar energy. We haven't tested the orbital moments against measurements.", "An element's sites are numbered as they come in the structure.", "The remaining notes are on the crystal's structure and ground state.", "r²SCAN can give a metal moments that are too large, or that the real one lacks, and can choose the wrong order.", "r²SCAN's large moments on Mn made several metals' volumes over 5% too large in our tests."], "values": {"anisotropy_constant_MJ_per_m3": -3.68, "anisotropy_energy_meV_per_magnetic_atom": -1.0, "easy_plane_at_right_angles_to": "c", "direction_is_clear_of_the_k_point_error": true, "field_that_turns_it_out_of_the_plane_T": 8.9, "spin_magnetisation_T": 1.04, "orbital_moments_μB": {"spins along c": {"Mn": 0.039, "Ir": 0.029, "Ge2": 0.006}, "spins along a": {"Mn": 0.045, "Ir": 0.02, "Ge2": 0.0}}}, "structure": {"cell": {"a": 6.49, "c": 3.706}, "sites": [["Mn", "3f", 0.411, 0, 0], ["Ir", "3g", 0.743, 0, 0.5], ["Ge", "1a", 0, 0, 0], ["Ge", "2d", "1/3", "2/3", 0.5]], "relaxed_in": "r²SCAN", "starting_structure": "a calculated one from the Open Quantum Materials Database"}, "ground_state": {"method": "r²SCAN", "program": "dft", "energy_above_hull_meV_per_atom": 7, "magnetic_order": "ferromagnetic"}, "notes_on_the_results": {"notes": ["Spin–orbit coupling is added to the collinear state by second variation. In r²SCAN the spin moments within atomic spheres are Mn 3.93, Ir 0.17, Ge2 −0.11 μB.", "The spins lie in the plane at right angles to c. Along c they cost 1.03 meV per magnetic atom more, so K = −3.68 MJ/m³, to within about 0.12 from the k-points and how they are summed.", "In meV per magnetic atom, the energy along a less that along c is made of −1.01 from spin–orbit coupling in second variation with smearing, −0.02 from removing the smearing and −0.01 from the dipolar fields between the atoms (without a sample's shape). Half the change in each element's spin–orbit energy is Mn +0.00, Ir −1.01, Ge −0.01. That splits what two elements cause together equally between them, and would add up to the first part if second order were exact.", "Orbital moments are means over a site's atoms, projected on orthogonalised (Löwdin) atomic orbitals, in second variation, and positive where parallel to the atom's spin.", "As a magnet it has no easy axis, and so no magnetic hardness.", "The dipolar part is summed over the spin density of the run without spin–orbit coupling. It leaves out each atom's field on itself, taking an atom to be all the points that lie nearest to it.", "In its projected form, r²SCAN sees the spin density only along the direction that is being tested, so a tilt of the spins away from that direction has no exchange field. Symmetry lets the spins cant when they lie along some of these directions. The projected form leaves out the energy of that canting, which can exceed the whole anisotropy, and reverse its sign.", "The finest k-mesh has 9,720 points. The directions' energies are summed on it by tetrahedra, which have no smearing but converge more slowly with the k-mesh. The density, the spin and orbital moments and the elements' shares have a Gaussian smearing of 0.1 eV. The PAW data and the cutoff, of 627 eV, are the defaults of the DFT code.", "The remaining notes are on the crystal's structure and ground state.", "The crystal lies 7 meV per atom above another structure of this formula, one built by analogy with a form of MnRhGe, in space group Ima2."]}, "run_times": {"this_property": ["r²SCAN single point (9 atoms, 360 k-points, spin-polarised): 38 s on 4 vCPUs (Intel Xeon).", "NumPy and SciPy, dipolar sum over the spin density: 7 s on 4 vCPUs (Intel Xeon).", "r²SCAN single point with force-theorem magnetic anisotropy, continued from the converged state, 2 runs (9 atoms, 360 k-points, spin-polarised): 5.0 min (2,880-point k-mesh for the non-self-consistent bands) and 11 min (9,720-point k-mesh for the non-self-consistent bands) on 4 vCPUs (Intel Xeon).", "Together these used 66 vCPU-minutes."]}}